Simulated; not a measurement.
{"material": "amorphous SiO₂/largely crystalline HfO₂ with an oxide layer of 75% U and 25% Be", "family": "dipole layers between amorphous silica and largely crystalline hafnia", "design": {"dopant": "Be", "codopant": "U", "share": 75}, "added_cations_1e14_per_cm2": {"Be": 1.81, "U": 5.44}, "method": "Learned potentials made this structure. NEP89 quenched the two films, and PET-MAD relaxed them, and then, with every mass set to 25 u, melted the middle of the stack at 5000 K, held it at 3200 K for 4.5 ps, cooled it to 1400 K in 9 ps and then to 100 K, and relaxed it. r²SCAN at 500 eV (PAW, Γ point, dipole correction) then relaxed it for up to 12 steps, towards 0.12 eV/Å. Atoms tagged 0 stayed where the potentials put them, and those tagged 2 moved as one body. The undoped stacks' and crystalline oxides' values were calculated beforehand in the DFT code, with the same PAW files. A threshold shift is the vacuum step of a blank, which is the same stack with a layer of HfO₂, less this stack's.", "check_against_measurements": "This method missed its check: for six elements, differences between mean shifts were 0.32 V off, where 0.25 was allowed and predicting no change gives 0.44. That supports a large change's direction, and not its size. The other quantities are unchecked. No measured shift was compared for Be. No measured shift was compared for U.", "limits": "There is no silicon channel, gate metal or fixed charge, and the layer was put at the interface by hand. The potentials have no explicit long-range electrostatics. PET-MAD's energies favour large dipoles more than r²SCAN's do, so it probably exaggerates differences between layers. The slab's free faces can set its gap. The melt's height is fixed by an assumed volume for each oxide, which the added thickness mostly repeats.", "note": "This is one small glass. Its step scatters from glass to glass by 0.6 to 1.2 V, depending on the layer, so only the mean of many is a prediction. A state's shares are as the DFT code divides it among the atoms, and another division would give other shares.", "zero_of_the_shifts": "The blank only adds HfO₂ to HfO₂, which should shift nothing, yet its vacuum step lies 0.26 ± 0.05 V from that of the stack with no layer, for an unknown cause. So the zero of these shifts is unsure by about that much, and those from the blank were mostly more negative than the measured ones. This layer's mean shift is negative from the blank and positive from the stack with no layer, so the calculation doesn't show which way it moves a threshold.", "threshold_shift_of_all_cells_V": {"mean": -0.044, "standard_error": 0.062, "cells": 123, "mean_from_the_stack_with_no_layer": 0.228}, "r2SCAN": {"vacuum_step_hafnia_less_silica_eV": -1.291, "slab_gap_eV": 1.401, "highest_filled_state_shares": {"O": 0.95, "Si": 0.0, "Hf": 0.05, "U": 0.0, "Be": 0.0}, "lowest_empty_state_shares": {"O": 0.11, "Si": 0.0, "Hf": 0.0, "U": 0.88, "Be": 0.0}, "threshold_shift_V": 0.001, "largest_force_left_eV_per_angstrom": 0.088, "dopants": {"Be": {"effective_coordination_number": 2.98, "oxygen_bond_angstrom": 1.548, "share_of_its_oxygens_on_Si": 0.17, "share_of_its_oxygens_on_Hf": 0.83}, "U": {"effective_coordination_number": 4.26, "oxygen_bond_angstrom": 1.987, "share_of_its_oxygens_on_Si": 0.37, "share_of_its_oxygens_on_Hf": 0.44}}, "Si_O_Si_bridges": 38, "oxygens_on_one_Si": 21, "O_O_bonds": 0}, "structure_from_the_learned_potentials": {"cell_angstrom": [10.5, 10.5, 30.0], "elements": "O Si O Si O O O Si Si Si Si O O O O O O O Si O O O O O O O O Si Si O O O Si Si Si Si O O O O O Si O Si Si O O Si O O O Si Si Si O O Si O O O O O O O O O O Si Si O O Si O O O Hf Hf O O O O Hf Hf O O Hf O O O Hf Hf O Hf O O O O O O Hf Hf Hf O Hf Hf O O O O O O O O O Hf Hf Hf O O O O Hf Hf O O O Hf O O Hf O Hf Hf O Hf O O O O Hf O O O O O O U O O U O O O O O U Be O U O U O O U O O O Be O O O O", "tags": "0001110010001000011100110010001011000011000011100001111111001111101111101221112211222212211111211122221112111111111222212222221111212121221222221111111111111111111111111111", "positions_angstrom": [[5.39, 8.342, 5.901], [2.246, 3.444, 5.984], [2.34, 6.485, 7.969], [3.588, 9.166, 10.804], [7.258, 1.822, 12.531], [6.726, 4.659, 11.315], [1.194, 2.421, 5.267], [0.856, 8.887, 6.483], [7.882, 4.324, 10.145], [4.861, 2.137, 6.599], [2.404, 6.354, 6.339], [0.125, 1.775, 7.592], [9.667, 9.243, 10.473], [1.341, 10.381, 6.045], [5.27, 7.155, 8.216], [6.27, 3.005, 6.611], [5.158, 4.375, 8.459], [3.596, 3.012, 10.41], [2.703, 1.684, 10.801], [7.035, 9.982, 16.058], [3.773, 2.955, 5.692], [7.704, 4.504, 8.495], [7.554, 8.146, 12.057], [0.848, 8.814, 18.808], [3.962, 6.274, 5.971], [1.108, 8.76, 8.08], [2.502, 8.156, 10.126], [6.443, 4.4, 7.464], [5.823, 9.786, 6.514], [7.312, 9.922, 5.925], [7.589, 0.226, 10.44], [1.628, 7.661, 5.744], [8.544, 9.606, 15.587], [6.714, 4.555, 12.95], [0.986, 2.712, 8.572], [5.941, 8.342, 9.072], [6.418, 5.698, 6.472], [5.719, 9.681, 8.143], [3.412, 0.249, 10.466], [5.188, 2.183, 19.044], [4.353, 1.982, 8.15], [0.433, 1.247, 6.088], [5.031, 0.62, 6.041], [8.786, 10.09, 6.478], [2.305, 4.611, 15.316], [5.059, 8.609, 10.401], [1.245, 4.627, 14.048], [1.553, 7.498, 8.982], [9.752, 8.802, 6.215], [9.444, 0.815, 5.626], [1.853, 4.984, 5.649], [0.836, 5.804, 12.972], [0.044, 5.184, 10.208], [7.795, 7.764, 20.175], [10.112, 1.821, 13.05], [3.429, 9.128, 12.427], [7.301, 1.736, 10.925], [6.013, 2.302, 10.106], [0.121, 3.906, 9.219], [8.699, 10.322, 8.093], [7.526, 8.283, 9.313], [8.418, 2.813, 10.412], [9.659, 0.388, 15.829], [0.377, 6.632, 9.591], [1.452, 1.77, 9.784], [2.088, 3.343, 7.583], [0.932, 5.01, 11.549], [8.425, 9.652, 9.539], [4.786, 2.994, 9.324], [9.851, 6.462, 13.149], [6.037, 7.206, 16.413], [5.295, 6.881, 6.614], [5.962, 4.163, 21.091], [7.747, 0.558, 24.729], [7.419, 9.308, 22.916], [1.377, 1.99, 14.06], [10.205, 4.282, 17.209], [8.385, 9.177, 19.681], [10.188, 0.563, 24.678], [4.891, 9.314, 22.719], [8.458, 8.118, 14.695], [4.888, 5.815, 20.485], [1.057, 4.058, 23.204], [2.496, 4.056, 24.731], [4.938, 7.562, 24.678], [8.893, 5.808, 24.304], [1.342, 8.351, 15.774], [7.747, 4.058, 24.733], [2.17, 2.308, 22.917], [9.984, 2.396, 20.446], [5.427, 9.184, 16.714], [8.273, 1.586, 19.959], [2.019, 7.067, 19.28], [3.333, 7.104, 17.758], [2.497, 0.557, 24.731], [4.466, 0.684, 16.809], [5.728, 5.528, 18.634], [1.723, 0.783, 17.661], [7.419, 2.309, 22.917], [3.642, 5.807, 24.306], [3.643, 9.306, 24.304], [6.307, 4.059, 23.206], [0.406, 9.187, 13.028], [9.774, 5.653, 20.634], [0.507, 9.72, 16.944], [2.169, 9.308, 22.916], [0.826, 4.13, 21.07], [6.304, 7.607, 20.903], [10.155, 2.999, 15.505], [4.774, 1.036, 14.035], [8.112, 4.957, 17.069], [8.72, 4.027, 20.738], [9.991, 6.01, 15.793], [0.38, 5.794, 18.904], [4.628, 5.96, 16.879], [1.056, 0.558, 23.205], [8.893, 2.308, 24.306], [10.188, 4.063, 24.675], [10.142, 2.315, 22.72], [8.938, 7.463, 21.294], [7.748, 7.558, 24.73], [1.057, 7.558, 23.203], [8.892, 9.308, 24.305], [2.497, 7.556, 24.729], [10.141, 9.317, 22.719], [10.141, 5.817, 22.719], [10.228, 9.181, 20.552], [1.948, 6.947, 13.171], [6.742, 6.048, 13.775], [4.809, 9.367, 20.478], [2.169, 5.806, 22.916], [6.56, 2.276, 20.478], [6.307, 7.558, 23.205], [6.044, 0.47, 21.131], [6.306, 0.557, 23.204], [3.506, 5.647, 15.227], [7.42, 5.807, 22.918], [10.188, 7.563, 24.675], [0.387, 0.539, 20.949], [3.642, 2.307, 24.306], [4.892, 2.314, 22.722], [4.937, 4.062, 24.677], [4.938, 0.559, 24.677], [4.891, 5.816, 22.721], [4.993, 3.733, 16.506], [4.027, 8.769, 15.265], [8.633, 1.966, 14.263], [8.999, 5.382, 10.584], [5.533, 9.181, 18.666], [4.986, 2.367, 15.188], [9.256, 8.808, 16.884], [3.358, 0.004, 19.905], [2.445, 2.666, 19.684], [7.206, 2.227, 15.488], [1.824, 0.276, 14.818], [2.403, 8.776, 14.142], [2.108, 4.056, 20.204], [8.424, 10.294, 13.915], [8.334, 6.057, 14.987], [1.643, 4.602, 16.772], [9.17, 8.694, 12.517], [2.806, 3.034, 15.095], [8.074, 6.44, 19.264], [3.385, 1.492, 18.43], [2.284, 1.819, 12.348], [5.482, 3.762, 13.593], [8.162, 4.129, 13.65], [7.286, 5.596, 18.239], [0.948, 7.519, 21.045], [3.734, 7.611, 20.454], [10.327, 2.952, 18.582], [3.048, 5.237, 19.953]]}, "structure_after_r2SCAN": {"cell_angstrom": [10.5, 10.5, 30.0], "elements": "O Si O Si O O O Si Si Si Si O O O O O O O Si O O O O O O O O Si Si O O O Si Si Si Si O O O O O Si O Si Si O O Si O O O Si Si Si O O Si O O O O O O O O O O Si Si O O Si O O O Hf Hf O O O O Hf Hf O O Hf O O O Hf Hf O Hf O O O O O O Hf Hf Hf O Hf Hf O O O O O O O O O Hf Hf Hf O O O O Hf Hf O O O Hf O O Hf O Hf Hf O Hf O O O O Hf O O O O O O U O O U O O O O O U Be O U O U O O U O O O Be O O O O", "tags": "0001110010001000011100110010001011000011000011100001111111001111101111101221112211222212211111211122221112111111111222212222221111212121221222221111111111111111111111111111", "positions_angstrom": [[5.39, 8.342, 5.901], [2.246, 3.444, 5.984], [2.34, 6.485, 7.969], [3.617, 9.144, 10.778], [7.319, 1.745, 12.439], [6.775, 4.52, 11.307], [1.194, 2.421, 5.267], [0.856, 8.887, 6.483], [7.926, 4.259, 10.119], [4.861, 2.137, 6.599], [2.404, 6.354, 6.339], [0.125, 1.775, 7.592], [9.676, 9.173, 10.437], [1.341, 10.381, 6.045], [5.27, 7.155, 8.216], [6.27, 3.005, 6.611], [5.158, 4.375, 8.459], [3.648, 2.975, 10.443], [2.732, 1.65, 10.79], [7.132, 9.72, 15.983], [3.773, 2.955, 5.692], [7.704, 4.504, 8.495], [7.653, 7.916, 11.948], [0.899, 8.413, 18.644], [3.962, 6.274, 5.971], [1.108, 8.76, 8.08], [2.522, 8.149, 10.111], [6.443, 4.4, 7.464], [5.823, 9.786, 6.514], [7.312, 9.922, 5.925], [7.578, 0.149, 10.399], [1.628, 7.661, 5.744], [8.628, 9.348, 15.487], [6.776, 4.362, 12.928], [0.986, 2.712, 8.572], [5.941, 8.342, 9.072], [6.418, 5.698, 6.472], [5.719, 9.681, 8.143], [3.443, 0.218, 10.444], [5.241, 1.801, 18.898], [4.353, 1.982, 8.15], [0.433, 1.247, 6.088], [5.031, 0.62, 6.041], [8.786, 10.09, 6.478], [2.405, 4.27, 15.207], [5.094, 8.592, 10.416], [1.326, 4.361, 13.97], [1.553, 7.498, 8.982], [9.752, 8.802, 6.215], [9.444, 0.815, 5.626], [1.853, 4.984, 5.649], [0.919, 5.561, 12.939], [0.062, 5.162, 10.203], [7.769, 7.338, 20.014], [10.142, 1.495, 12.929], [3.481, 9.049, 12.404], [7.338, 1.674, 10.826], [6.052, 2.262, 10.038], [0.121, 3.906, 9.219], [8.699, 10.322, 8.093], [7.532, 8.241, 9.26], [8.472, 2.738, 10.33], [9.793, 0.075, 15.639], [0.397, 6.636, 9.651], [1.485, 1.78, 9.777], [2.088, 3.343, 7.583], [0.992, 4.863, 11.484], [8.432, 9.598, 9.506], [4.804, 2.983, 9.318], [9.93, 6.208, 13.138], [6.176, 6.876, 16.291], [5.295, 6.881, 6.614], [5.936, 3.73, 20.895], [7.688, 0.111, 24.536], [7.36, 8.861, 22.722], [1.374, 1.675, 14.051], [10.304, 3.971, 17.13], [8.362, 8.752, 19.528], [10.129, 0.116, 24.485], [4.831, 8.867, 22.526], [8.582, 7.859, 14.616], [4.874, 5.38, 20.325], [0.997, 3.611, 23.011], [2.437, 3.61, 24.537], [4.878, 7.115, 24.484], [8.834, 5.361, 24.111], [1.444, 7.984, 15.67], [7.688, 3.611, 24.54], [2.11, 1.861, 22.723], [10.002, 1.945, 20.257], [5.546, 8.861, 16.598], [8.313, 1.132, 19.726], [2.043, 6.663, 19.114], [3.377, 6.71, 17.605], [2.438, 0.11, 24.537], [4.529, 0.347, 16.655], [5.755, 5.141, 18.476], [1.773, 0.457, 17.531], [7.36, 1.862, 22.724], [3.582, 5.36, 24.112], [3.583, 8.859, 24.111], [6.247, 3.612, 23.012], [0.494, 8.941, 12.957], [9.729, 5.214, 20.466], [0.611, 9.38, 16.828], [2.11, 8.861, 22.723], [0.791, 3.708, 20.87], [6.274, 7.153, 20.72], [10.31, 2.645, 15.316], [4.975, 0.751, 13.914], [8.156, 4.614, 16.882], [8.686, 3.57, 20.557], [10.07, 5.728, 15.73], [0.363, 5.355, 18.712], [4.72, 5.64, 16.733], [0.997, 0.111, 23.012], [8.834, 1.861, 24.113], [10.129, 3.616, 24.481], [10.083, 1.868, 22.527], [8.895, 7.023, 21.137], [7.688, 7.111, 24.536], [0.998, 7.111, 23.009], [8.833, 8.861, 24.112], [2.438, 7.109, 24.535], [10.082, 8.87, 22.525], [10.081, 5.37, 22.526], [10.2, 8.738, 20.376], [2.043, 6.704, 13.093], [6.804, 5.852, 13.728], [4.8, 8.958, 20.306], [2.11, 5.359, 22.722], [6.636, 1.853, 20.336], [6.247, 7.111, 23.011], [6.048, 0.046, 20.931], [6.247, 0.11, 23.01], [3.608, 5.293, 15.089], [7.36, 5.36, 22.725], [10.129, 7.116, 24.482], [0.372, 0.091, 20.755], [3.583, 1.86, 24.113], [4.832, 1.867, 22.528], [4.878, 3.615, 24.484], [4.879, 0.112, 24.483], [4.831, 5.37, 22.527], [5.008, 3.391, 16.445], [4.137, 8.42, 15.169], [8.685, 1.69, 14.136], [9.018, 5.332, 10.599], [5.596, 8.727, 18.526], [5.091, 2.065, 15.094], [9.329, 8.554, 16.796], [3.404, -0.388, 19.627], [2.456, 2.246, 19.573], [7.302, 1.956, 15.419], [1.915, -0.06, 14.774], [2.492, 8.501, 14.066], [2.089, 3.647, 20.042], [8.418, 10.019, 13.79], [8.402, 5.817, 14.95], [1.737, 4.247, 16.663], [9.263, 8.44, 12.425], [2.88, 2.688, 14.99], [8.09, 6.03, 19.088], [3.444, 1.177, 18.27], [2.304, 1.696, 12.337], [5.566, 3.541, 13.581], [8.235, 3.947, 13.638], [7.294, 5.199, 18.077], [0.898, 7.057, 20.843], [3.707, 7.203, 20.275], [10.354, 2.548, 18.391], [3.032, 4.814, 19.77]]}, "run_times": ["melt and quench of 2 cells with the learned potential PET-MAD, 64 runs (172 atoms): 2,895 to 4,950 s each on 4 vCPUs (AMD EPYC, Intel Xeon).", "r²SCAN relaxation, 128 runs (172 atoms): 465 to 4,455 s each on 16 vCPUs (AMD EPYC, Intel Xeon).", "HSE06 single point, 4 runs (172 atoms): 569 to 924 s each on 16 vCPUs (AMD EPYC)."]}